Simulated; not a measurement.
{"property": "hyperfine couplings of a paramagnetic defect, as ESR and ENDOR would see them", "host": "hexagonal La₂O₃", "formula": "La2O3", "defect": "a vacancy of O", "symbol": "v_O", "charge": -1, "spin_S": "1/2", "lies_on": "site 1 of O's 2 kinds (6 La at a mean 2.73 Å in the crystal)", "method": "Every coupling is calculated by DFT, and not measured, in the plane-wave PAW program VASP 6.6.1 (a patched build), with the tensors as in Szász, Hornos, Marsman and Gali (Phys. Rev. B 88, 075202). Each is under its method's name: the screened hybrid HSE06; DD-PBE0, an unscreened hybrid with a share of 1/ε∞ = 0.225 of exact exchange (with ε∞ from r²SCAN in our DFT code); the meta-GGA r²SCAN; or the GGA PBEsol. With less exact exchange a trapped carrier tends to spread further. The cell has 120 sites, on r²SCAN's lattice from our DFT code, with the Γ point alone, a cutoff of 400 eV and the PAW files La_GW and O. The starting structure and the spin came from an earlier search over sites, shapes and spins, in r²SCAN and HSE06 in our DFT code. HSE06 relaxed it at that spin, aiming at forces under 0.05 eV/Å. Each method was then made self-consistent at that one structure and spin, from HSE06's orbitals. The contact term includes VASP's perturbative term for the core's polarisation at O, which VASP finds with a GGA's potential in every method. It leaves out the frozen core's polarisation at La. No quadrupole coupling is given for La, as the field gradient there depends too much on the PAW file or on spin–orbit coupling. The calculation is scalar-relativistic, with no spin–orbit coupling, and so has no g shift and no orbital term. It has no vibrations either. Nuclear spins, moments and abundances are from EasySpin's table, after Stone (IAEA INDC(NDS)-0658 and 0650).", "lab_check": "Couplings of a host's own d metal, or of a guest like it, with spin in its d shell are hardly checked, and may be as poor as those of other transition metals. For transition-metal guests' own nuclei, the method missed its check against 28 measured couplings: HSE06's median error in a coupling's size was 39%, with 8 within 30%. DD-PBE0's was 39%, r²SCAN's 51% and PBEsol's 48%. Even the 16 d³ and d⁵ ions of V to Fe, which have little orbital moment, were all too small in size in HSE06, by 30 to 57%. The 5 d⁷ and d⁸ ions of Co, Ni and Cu, whose orbital term is left out, were all too large, by 15 to 216%. For nuclei other than transition-metal guests' own, the method passed its check against 73 measured couplings of 45 centres: HSE06's median error in a coupling's size was 7%, with 65 within 30%. DD-PBE0's was 7%, r²SCAN's 10% and PBEsol's 19%. HSE06's median error in 16 measured quadrupole couplings' sizes was 8%, and 58 of 71 centres had the point group of their source's model. Signs weren't checked, and many of the measured values were read from abstracts or from others' tables. Another 8 measured centres have no finished calculation.", "known_error": "In tests in HSE06 on a few centres, the largest coupling of the atom with the most spin changed by up to 7% in a cell twice as large (5 centres, in SiC, AlN, Si₃N₄ and HfO₂), by up to 3% with a higher cutoff and finer grids (9 centres), and by under 1% when relaxed further (10). In the first two of those tests, weaker couplings changed by up to 11% and 6%. All of those were at the Γ point. For five more centres in smaller cells of InGaZnO₄, In₂O₃ and ZnO, three of them at a mean-value point, the higher cutoff and finer grids changed none by over 4%. In narrower gaps the spin reaches further, and the errors are larger: for Se⁺ in Si, in PBEsol, 512 sites on a mesh changed the nearest Si's coupling by about 20%, and a weaker one by over a factor of two. Each PAW file was tested on a few small radicals or free ions, against all-electron X2C in PySCF in the same functional, with the coupling's operator by our own code. Each isotope below has VASP's error in a for the worst test with s-like spin, and for the worst with pure p or d spin, whose a comes from polarisation alone, where there was such a test. Those errors are percentages of the all-electron HSE06 value, and a positive one lies on the side away from zero. With p or d spin, much of r²SCAN's and PBEsol's difference from HSE06 in a is this error in the core's treatment, so b and the atoms' spins compare the functionals more fairly. The field gradients weren't tested in that way. Quadrupole couplings of B, Zn, Ga, Ge and In may be somewhat off. Searching 61 defects again, with three times the random moves, found a lower state at 7 of their 183 stable charges (4%).", "definitions": "Couplings are for H = S·A·I, with the state's whole spin S, and include the sign of the isotope's magnetic moment. The isotropic part a is the contact term. The axial part b is half of the dipolar principal value of largest size, so an axial tensor has a + 2b along its axis and a − b across it. At g = 2, 28.0 MHz splits a line by 1 mT. Vzz is the electric field gradient's principal value of largest size, and η is |Vxx − Vyy|/|Vzz|. In the methods other than HSE06, b and Vzz are from the principal values whose axes lie nearest to HSE06's. An atom's spin is the net spin, in electrons, of all the space that is nearer to it than to any other atom, so a vacancy's is shared among its neighbours. The parts by angular momentum are those within its PAW sphere, which misses much of a diffuse orbital and can take in some of a neighbour's. Places are in Å from the defect's middle. They and the axes are in the Cartesian frame of the primitive cell below. A small v is a vacancy.", "notes": ["The atom with the most spin lies 5.1 Å from the defect, so the defect's images in the next cells may have helped to set its place.", "Spin lies in the d shell of La. Except in high-spin d⁵ and octahedral d³, the missing orbital term can change its couplings by up to a factor of three, or even their sign."], "structure_in_HSE06": {"in_words": "A 6-fold site of O is empty.", "atoms_as_element_x_y_z_spin": ["La -1.96 1.13 -1.60 0.08", "La 1.96 1.13 -1.60 0.08", "La 0.00 -2.27 -1.61 0.08", "La 2.02 -1.17 1.55 0.00", "La -2.02 -1.17 1.55 0.00", "La 0.00 2.34 1.55 0.00", "O -1.95 1.13 2.16 0.00", "O 1.95 1.13 2.16 0.00", "O 0.00 -2.25 2.18 0.00", "O 0.00 2.35 -2.16 0.07", "O 2.03 -1.18 -2.16 0.07", "O -2.03 -1.18 -2.16 0.07"]}, "spin_on_all_atoms_by_element": {"HSE06": {"La": 0.53, "O": 0.48}, "DD-PBE0": {"La": 0.53, "O": 0.47}, "r²SCAN": {"La": 0.55, "O": 0.45}, "PBEsol": {"La": 0.57, "O": 0.43}}, "isotopes": {"¹³⁹La": {"I": "7/2", "γ/2π_MHz/T": 6.061, "Q_barn": 0.2, "natural_abundance_percent": 99.91, "tests_on_radicals": {"with pure d spin": "none", "with s-like spin": {"all_electron_a_in_HSE06_MHz": 2920, "VASP's_error_percent": {"HSE06": -8, "r²SCAN": -11, "PBEsol": -17}}, "VASP's_error_in_b_in_HSE06_percent": -2}}, "¹⁷O": {"I": "5/2", "γ/2π_MHz/T": -5.774, "Q_barn": -0.0256, "natural_abundance_percent": 0.038, "tests_on_radicals": {"with s-like spin": {"all_electron_a_in_HSE06_MHz": -275, "VASP's_error_percent": {"HSE06": 3, "r²SCAN": 15, "PBEsol": 6}}, "with pure p spin": {"all_electron_a_in_HSE06_MHz": -58.8, "VASP's_error_percent": {"HSE06": 5, "r²SCAN": 69, "PBEsol": 19}}, "VASP's_error_in_b_in_HSE06_percent": 2}}}, "about_the_shells": "No symmetry was imposed on the runs. The approximate point group has those of the crystal's operations that keep the nearby atoms within 0.07 Å (0.2 Å in a flexible network, if its bonds match), and the main spins and their couplings within 15%, in HSE06 or on a mesh if one was run. Spins and tensors are averaged over it, since the supercell and its k-point often have less symmetry than the defect. Where they split like nuclei by more than that, the group found is too low. A shell is the nuclei of one element that lie about as far from the defect's middle and whose principal values match within about 5% of the largest, by symmetry or by chance. Its values are their mean, and its place, neighbours and axis are those of one of them. Only the defect's own atoms, those with the most spin and the most strongly coupled are given, and none that lies nearly as close to the defect's image in the next cell. The values are for one frozen structure, whose spin can be gathered on fewer atoms than ESR finds. A real centre that hops or tunnels between like distortions shows their average, and one on another of the host's sites may differ.", "approximate_point_group": "C3v", "shells": [{"nucleus": "¹³⁹La", "count": 3, "place_Å": "1.96 1.13 -1.60", "from_the_nearest_atom_with_the_most_spin_Å": 3.72, "neighbours": "6 O at 2.37 to 2.85 Å", "spin_on_each_atom": {"HSE06": 0.079, "DD-PBE0": 0.078, "r²SCAN": 0.079, "PBEsol": 0.076}, "spin_in_its_sphere_in_HSE06": {"s": 0.001, "p": 0.003, "d": 0.028, "f": 0.008}, "isotropic_a_MHz": {"HSE06": 13.0, "DD-PBE0": 12.2, "r²SCAN": 18.8, "PBEsol": 15.4}, "axial_b_MHz": {"HSE06": 6.0, "DD-PBE0": 6.14, "r²SCAN": 5.84, "PBEsol": 5.58}, "principal_values_in_HSE06_MHz": [25.0, 8.85, 5.14], "axis_of_b_in_HSE06": "0.86 0.50 0.10"}, {"nucleus": "¹³⁹La", "count": 3, "place_Å": "-3.96 -2.28 -1.51", "from_the_nearest_atom_with_the_most_spin_Å": 3.86, "neighbours": "7 O at 2.31 to 2.76 Å", "spin_on_each_atom": {"HSE06": 0.005, "DD-PBE0": 0.005, "r²SCAN": 0.007, "PBEsol": 0.009}, "spin_in_its_sphere_in_HSE06": {"d": 0.003, "f": 0.002}, "isotropic_a_MHz": {"HSE06": 14.9, "DD-PBE0": 15.0, "r²SCAN": 13.6, "PBEsol": 13.9}, "axial_b_MHz": {"HSE06": -0.31, "DD-PBE0": -0.3, "r²SCAN": -0.35, "PBEsol": -0.33}, "principal_values_in_HSE06_MHz": [15.5, 14.9, 14.3]}, {"nucleus": "¹³⁹La", "count": 3, "place_Å": "-3.98 2.29 -4.63", "from_the_nearest_atom_with_the_most_spin_Å": 3.98, "neighbours": "7 O at 2.31 to 2.75 Å", "spin_on_each_atom": {"HSE06": 0.005, "DD-PBE0": 0.005, "r²SCAN": 0.007, "PBEsol": 0.008}, "spin_in_its_sphere_in_HSE06": {"d": 0.003, "f": 0.002}, "isotropic_a_MHz": {"HSE06": 14.0, "DD-PBE0": 14.1, "r²SCAN": 12.6, "PBEsol": 13.3}, "axial_b_MHz": {"HSE06": 0.31, "DD-PBE0": 0.3, "r²SCAN": 0.23, "PBEsol": 0.34}, "principal_values_in_HSE06_MHz": [14.6, 13.9, 13.5], "axis_of_b_in_HSE06": "0.50 0.87 0.00"}, {"nucleus": "¹³⁹La", "count": 3, "role": "the one with the most spin in HSE06", "place_Å": "1.92 -1.11 -4.58", "neighbours": "7 O at 2.37 to 2.82 Å", "spin_on_each_atom": {"HSE06": 0.079, "DD-PBE0": 0.079, "r²SCAN": 0.079, "PBEsol": 0.077}, "spin_in_its_sphere_in_HSE06": {"p": 0.003, "d": 0.034, "f": 0.009}, "isotropic_a_MHz": {"HSE06": -5.94, "DD-PBE0": -6.08, "r²SCAN": -2.22, "PBEsol": 1.51}, "axial_b_MHz": {"HSE06": 4.55, "DD-PBE0": 4.77, "r²SCAN": 4.4, "PBEsol": 4.86}, "principal_values_in_HSE06_MHz": [-11.6, -9.39, 3.16], "axis_of_b_in_HSE06": "0.78 -0.45 -0.43"}, {"nucleus": "¹⁷O", "count": 3, "place_Å": "2.03 -1.18 -2.16", "from_the_nearest_atom_with_the_most_spin_Å": 2.42, "neighbours": "4 La at 2.31 to 2.42 Å", "spin_on_each_atom": {"HSE06": 0.07, "DD-PBE0": 0.07, "r²SCAN": 0.065, "PBEsol": 0.058}, "spin_in_its_sphere_in_HSE06": {"p": 0.013}, "isotropic_a_MHz": {"HSE06": -2.33, "DD-PBE0": -2.21, "r²SCAN": -3.96, "PBEsol": -0.23}, "core's_part_of_a_in_HSE06_MHz": 2.37, "axial_b_MHz": {"HSE06": -3.48, "DD-PBE0": -3.49, "r²SCAN": -3.43, "PBEsol": -2.58}, "principal_values_in_HSE06_MHz": [-9.28, 1.18, 1.12], "axis_of_b_in_HSE06": "0.85 -0.49 0.18", "quadrupole_coupling_eQVzz/h_MHz": {"HSE06": 1.07, "DD-PBE0": 1.07, "r²SCAN": 0.99, "PBEsol": 0.91}, "η_in_HSE06": 0.57}, {"nucleus": "¹³⁹La", "count": 3, "place_Å": "0.00 2.34 1.55", "from_the_nearest_atom_with_the_most_spin_Å": 6.13, "neighbours": "6 O at 2.34 to 2.73 Å", "spin_on_each_atom": {"HSE06": -0.004, "DD-PBE0": -0.004, "r²SCAN": -0.004, "PBEsol": -0.002}, "isotropic_a_MHz": {"HSE06": -7.29, "DD-PBE0": -6.96, "r²SCAN": -7.67, "PBEsol": -6.39}, "axial_b_MHz": {"HSE06": -0.73, "DD-PBE0": -0.7, "r²SCAN": -0.72, "PBEsol": -0.58}, "principal_values_in_HSE06_MHz": [-8.75, -6.78, -6.35], "axis_of_b_in_HSE06": "0.00 0.90 0.44"}, {"nucleus": "¹⁷O", "count": 3, "place_Å": "2.06 1.18 -4.00", "from_the_nearest_atom_with_the_most_spin_Å": 2.37, "neighbours": "4 La at 2.31 to 2.40 Å", "spin_on_each_atom": {"HSE06": 0.062, "DD-PBE0": 0.062, "r²SCAN": 0.057, "PBEsol": 0.052}, "spin_in_its_sphere_in_HSE06": {"p": 0.011}, "isotropic_a_MHz": {"HSE06": -1.17, "DD-PBE0": -1.09, "r²SCAN": -2.88, "PBEsol": 0.33}, "core's_part_of_a_in_HSE06_MHz": 2.01, "axial_b_MHz": {"HSE06": -3.12, "DD-PBE0": -3.13, "r²SCAN": -3.11, "PBEsol": -2.32}, "principal_values_in_HSE06_MHz": [-7.4, 1.99, 1.92], "axis_of_b_in_HSE06": "0.82 0.47 -0.32", "quadrupole_coupling_eQVzz/h_MHz": {"HSE06": 0.98, "DD-PBE0": 0.98, "r²SCAN": 0.93, "PBEsol": 0.85}, "η_in_HSE06": 0.57}, {"nucleus": "¹⁷O", "count": 3, "place_Å": "0.00 -4.57 -2.18", "from_the_nearest_atom_with_the_most_spin_Å": 4.63, "neighbours": "4 La at 2.35 to 2.45 Å", "spin_on_each_atom": {"HSE06": 0.003, "DD-PBE0": 0.003, "r²SCAN": 0.003, "PBEsol": 0.004}, "isotropic_a_MHz": {"HSE06": -1.89, "DD-PBE0": -1.87, "r²SCAN": -1.71, "PBEsol": -1.51}, "core's_part_of_a_in_HSE06_MHz": -0.03, "axial_b_MHz": {"HSE06": -0.21, "DD-PBE0": -0.21, "r²SCAN": -0.2, "PBEsol": -0.24}, "principal_values_in_HSE06_MHz": [-2.31, -1.7, -1.67], "axis_of_b_in_HSE06": "0.00 -0.15 0.99", "quadrupole_coupling_eQVzz/h_MHz": {"HSE06": -0.47, "DD-PBE0": -0.47, "r²SCAN": -0.44, "PBEsol": -0.49}, "η_in_HSE06": 0.51}], "agreement_between_methods": {"about": "Each is against HSE06. The overlap is 1 − Σ|s − s′|/Σ(|s| + |s′|) over all atoms, and is 1 where their spins are the same. The counts and the mean are over the shells above that have a principal value of 5 MHz or more in HSE06, and the mean is of the changes' sizes, in the principal value whose axis lies nearest to that of HSE06's largest. DD-PBE0 has nearly HSE06's share of exact exchange in this host, so their agreement is little test.", "DD-PBE0": {"overlap_of_the_atoms'_spins": 1.0, "shells_with_the_same_sign_of_a": "7 of 7", "same_strongest_shell": true, "mean_change_in_the_largest_principal_value_percent": 2}, "r²SCAN": {"overlap_of_the_atoms'_spins": 0.97, "shells_with_the_same_sign_of_a": "7 of 7", "same_strongest_shell": true, "mean_change_in_the_largest_principal_value_percent": 17}, "PBEsol": {"overlap_of_the_atoms'_spins": 0.92, "shells_with_the_same_sign_of_a": "5 of 7", "same_strongest_shell": true, "mean_change_in_the_largest_principal_value_percent": 25}}, "host_crystal": {"space_group": "P-3m1", "primitive_cell_Å": ["3.9352 0.0000 0.0000", "-1.9676 3.4080 0.0000", "0.0000 0.0000 6.1270"], "supercell_matrix": [[2, 4, 0], [2, -2, 0], [-1, -2, -2]], "nearest_image_Å": 13.6}, "run_times": ["a rough start in PBEsol or PBEsol+U, an HSE06 relaxation, and the couplings in HSE06 and then in the three other methods, in VASP (119 atoms): 7,374 s on 16 vCPUs (Intel Xeon)."]}